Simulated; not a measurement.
{"kind": "a ferroelectric domain wall in a random alloy", "material": "LiNb₀.₇₅₀Ta₀.₂₅₀O₃", "phase": "the lithium niobate structure (R3c, on hexagonal axes), whose non-polar parent is R-3c", "condition": "on its own relaxed lattice", "wall": "180° wall on (11-20), the Y wall", "method": "Plane-wave PAW DFT at 0 K, with no applied field and no zero-point energy, in our DFT code, whose builds are named with the runs below. The main method is r²SCAN+rVV10, on whose forces the structures were relaxed. The periodic cell has 220 sites and two walls, and is 28 Å long. It holds one random arrangement (number 1), with the guests spread evenly over the planes, and its lattice is the single domain's, relaxed in the host's shape. The wall's energy is the mean of four walls, from two cells in which the domains have changed places, so that the alloy's local preference for either domain cancels. One wall was then put at four places, 2.6 Å apart, which climbing elastic bands join. The learned potential PET-MAD proposed starts and steps. It relaxed 6 shaken copies of each single domain, 11 of each place of the wall and several starting paths for each band, and DFT tried the lowest. A copy of a single domain in which a row had reversed wasn't counted, though in a rich alloy one can be lower. The values in r²SCAN, PBEsol, LDA and HSE06 are single points on the main method's structures, stretched as each one's lattice of the pure host is, which tend to agree better than separate relaxations would. A step has separate humps for Li's and Nb's crossings, and the LDA's higher one can differ from the main method's, so no barrier is given in the LDA. In a rich alloy the pure host's stretch leaves the other methods under stress. VASP 6.6.1 repeated the main method's points, with its own PAW potentials at 600 eV. Our DFT code's energies are on a shifted 2×2×1 k-mesh, at a cutoff of 540 eV (510 in HSE06). Its search for lower electronic states was on for each of those points, which were closed shells, without spin.", "numerical_checks": "One arrangement in a small cell is only a sample. Along one series of AlScN the wall's energy strayed from a smooth trend by up to about 20%. Barriers hold only for the cell that is named, since in AlN eight lone defects' effects on one changed by 100% of their mean size, on average, in a cell of twice the area.", "series": ["The 180° wall on (11-20), the Y wall, in LiNbO₃ alloyed with Ta, in arrangement 1, changing the share of its Nb that is replaced", "The 180° wall on (11-20), the Y wall, in LiNbO₃ with about 25% of its Nb replaced, in arrangement 1, changing the guests"], "lab_check": "No measured barrier or binding energy was found, nor any directly measured wall energy, so those are unchecked. The main method met all three marks on walls' structure, which were set beforehand. Across LiNbO₃'s Y wall Nb's shift changes by 55.5 pm, against an imaged 55 (1% more), and goes from −90% to +90% in 4.8 Å, against 2.6 to 5.2 (arXiv:1807.06525). The Y wall is 11% lower than the X wall, and is the one that real domains favour (as quoted in arXiv:1611.02059).", "wall_energy_mJ_per_m2": {"r²SCAN+rVV10": 148, "r²SCAN": 147, "PBEsol": 121, "LDA": 106, "HSE06": 146, "r²SCAN+rVV10 in VASP": 147}, "mean_barrier_of_the_three_steps_in_both_directions_mJ_per_m2": {"r²SCAN+rVV10": 34, "r²SCAN": 33, "PBEsol": 28, "HSE06": 33, "r²SCAN+rVV10 in VASP": 35}, "agreement": "The methods agree on the sign of the wall's energy, and span 28% of the largest value. The methods agree on the sign of the mean barrier to one step of the wall, and span 18% of the largest value.", "frame": "The wall lies in the xy plane, with the domain A above it and B below, and a step moves it upwards, so that B grows. From the non-polar parent, A's cations are shifted against its anions towards +x, and B's towards −x, and at a 90° wall both towards +z as well. A row is a line of atoms along x.", "steps": [{"band": 1, "cations_in_the_rows_that_reverse": {"Li": 4, "Nb": 3, "Ta": 1}, "barrier_upwards_and_downwards_eV": {"r²SCAN+rVV10": [0.168, 0.188], "r²SCAN": [0.163, 0.185], "PBEsol": [0.136, 0.153], "HSE06": [0.157, 0.184], "r²SCAN+rVV10 in VASP": [0.169, 0.192]}}, {"band": 2, "cations_in_the_rows_that_reverse": {"Li": 4, "Nb": 3, "Ta": 1}, "barrier_upwards_and_downwards_eV": {"r²SCAN+rVV10": [0.175, 0.175], "r²SCAN": [0.171, 0.171], "PBEsol": [0.143, 0.142], "HSE06": [0.169, 0.169], "r²SCAN+rVV10 in VASP": [0.178, 0.178]}}, {"band": 3, "cations_in_the_rows_that_reverse": {"Li": 4, "Nb": 3, "Ta": 1}, "barrier_upwards_and_downwards_eV": {"r²SCAN+rVV10": [0.179, 0.167], "r²SCAN": [0.176, 0.163], "PBEsol": [0.145, 0.137], "HSE06": [0.173, 0.158], "r²SCAN+rVV10 in VASP": [0.183, 0.17]}}], "in_r²SCAN+rVV10": {"lattice_Å": {"a": 5.116, "c": 13.818}, "shift_between_the_domains_as_a_share_of_the_pure_host's": 0.953, "wall's_area_in_the_cell_Å2": 81.6, "pure_host's_wall_energy_mJ_per_m2": 174, "bonds_and_charges": {"about": "An ion's neighbours are the counter-ions within 1.27 times the mean of its three shortest bonds.", "in_a_single_domain": {"O": {"least_and_most_Bader_charge": [-1.32, -1.25]}, "Li": {"ions_by_number_of_neighbours": {"6": 44}, "shortest_mean_longest_bond_Å": [2.01, 2.134, 2.274], "least_and_most_Bader_charge": [0.9, 0.9]}, "Nb": {"ions_by_number_of_neighbours": {"6": 33}, "shortest_mean_longest_bond_Å": [1.871, 2.001, 2.137], "least_and_most_Bader_charge": [2.87, 2.88]}, "Ta": {"ions_by_number_of_neighbours": {"6": 11}, "shortest_mean_longest_bond_Å": [1.89, 1.995, 2.104], "least_and_most_Bader_charge": [3.02, 3.03]}}, "within_2.9_Å_of_the_walls": {"O": {"least_and_most_Bader_charge": [-1.34, -1.23]}, "Li": {"ions_by_number_of_neighbours": {"6": 16}, "shortest_mean_longest_bond_Å": [1.98, 2.148, 2.439], "least_and_most_Bader_charge": [0.9, 0.9]}, "Nb": {"ions_by_number_of_neighbours": {"6": 12}, "shortest_mean_longest_bond_Å": [1.887, 1.991, 2.117], "least_and_most_Bader_charge": [2.9, 2.9]}, "Ta": {"ions_by_number_of_neighbours": {"6": 4}, "shortest_mean_longest_bond_Å": [1.898, 1.986, 2.083], "least_and_most_Bader_charge": [3.04, 3.05]}}}}, "gap_on_the_k-mesh,_which_misses_Γ,_in_a_single_domain_and_with_the_walls_eV": {"r²SCAN+rVV10": [4.06, 3.66], "HSE06": [5.07, 4.66]}, "structure_in_r²SCAN+rVV10": {"about": "The atoms within 2.9 Å of the plane where the domains were joined, in Å.", "cell": [[9.212, 2.954, 0.0], [-9.212, 5.907, 0.0], [4.599, 1.483, 28.114]], "atoms": ["O -1.225 5.675 -2.821", "O 3.383 2.715 -2.827", "O -3.537 7.168 -2.266", "O 1.039 7.506 -2.209", "O 1.070 4.215 -2.269", "O 5.647 4.552 -2.209", "O -3.549 4.314 -1.947", "O 1.050 1.355 -1.954", "Li -6.560 5.852 -1.308", "Li 0.380 5.853 -1.328", "Nb -0.308 -0.067 -1.256", "Nb -2.609 5.812 -1.279", "Li -1.964 2.912 -1.296", "Li 5.028 2.897 -1.316", "Nb -4.920 2.882 -1.250", "Ta 2.051 2.844 -1.328", "O -1.262 7.284 -0.634", "O 3.340 4.324 -0.630", "O -1.363 4.546 -0.293", "O -5.970 4.216 -0.336", "O 3.238 1.586 -0.302", "O -1.362 1.267 -0.339", "O -8.246 5.655 0.299", "O -3.649 5.989 0.342", "O -3.638 2.703 0.293", "O 0.975 3.033 0.323", "O 0.870 5.876 0.629", "O 5.466 2.920 0.632", "Li -0.812 7.301 1.312", "Li -3.051 4.341 1.300", "Nb 4.494 1.434 1.274", "Ta 2.182 7.347 1.298", "Li 3.805 4.349 1.331", "Li 1.561 1.391 1.288", "Nb -0.075 4.351 1.229", "Nb 6.802 4.396 1.302", "O -6.057 5.887 1.952", "O -1.447 2.936 1.948", "O 3.141 5.989 2.264", "O -1.432 5.646 2.210", "O 7.743 3.035 2.260", "O 3.165 2.688 2.215", "O 0.834 7.475 2.824", "O 5.438 4.525 2.828"]}, "run_times": ["r²SCAN+rVV10 relaxation of the unit cell in our DFT code, with starts or steps proposed by the learned potential PET-MAD, and its Berry phases (10 atoms): 77 s on 8 vCPUs (AMD EPYC).", "r²SCAN+rVV10 relaxations and elastic bands of a clean wall in our DFT code, with starts or steps proposed by the learned potential PET-MAD (110 atoms): 1,343 s on 8 vCPUs (AMD EPYC).", "r²SCAN+rVV10 single points in our DFT code, with a search for lower electronic states, 2 runs (110 to 220 atoms): 279 to 5,126 s each on 16 vCPUs (AMD EPYC, Intel Xeon).", "r²SCAN+rVV10 relaxations of the alloy's two single domains, in our DFT code, with starts or steps proposed by the learned potential PET-MAD (220 atoms): 449 s on 16 vCPUs (Intel Xeon).", "r²SCAN+rVV10 relaxations of the alloy with the wall at one place, in our DFT code, with starts or steps proposed by the learned potential PET-MAD, 5 runs (220 atoms): 254 to 390 s each on 16 vCPUs (AMD EPYC, Intel Xeon).", "r²SCAN+rVV10 elastic bands of one step of the wall, in our DFT code, with starts or steps proposed by the learned potential PET-MAD, 3 runs (220 atoms): 1,331 to 1,965 s each on 16 vCPUs (AMD EPYC, Intel Xeon).", "r²SCAN relaxation of the unit cell in our DFT code, with starts or steps proposed by the learned potential PET-MAD, and its Berry phases (10 atoms): 94 s on 8 vCPUs (AMD EPYC).", "r²SCAN single points in our DFT code, with a search for lower electronic states (220 atoms): 1,718 s on 16 vCPUs (Intel Xeon).", "PBEsol relaxation of the unit cell in our DFT code, with starts or steps proposed by the learned potential PET-MAD, and its Berry phases (10 atoms): 50 s on 8 vCPUs (AMD EPYC).", "PBEsol single points in our DFT code, with a search for lower electronic states (220 atoms): 340 s on 16 vCPUs (AMD EPYC).", "LDA relaxation of the unit cell in our DFT code, with starts or steps proposed by the learned potential PET-MAD, and its Berry phases (10 atoms): 43 s on 8 vCPUs (AMD EPYC).", "LDA single points in our DFT code, with a search for lower electronic states (220 atoms): 885 s on 16 vCPUs (Intel Xeon).", "HSE06 relaxation of the unit cell in our DFT code, with starts or steps proposed by the learned potential PET-MAD (10 atoms): 138 s on 8 vCPUs (AMD EPYC).", "HSE06 single points in our DFT code, with a search for lower electronic states (220 atoms): 192 s on one H100."]}